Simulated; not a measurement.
{"property": "core-level binding energies and their shifts (XPS)", "surface": "α-cristobalite SiO₂(101) with 4.9 NH₂ per nm²", "species": "HCl (hydrogen chloride), after a reaction on the surface. It is split into Cl (with no bond to the surface) and H (bonded to the surface's N). Within the adsorbate 1 Cl–H bond opened.", "structure_from": "r²SCAN+rVV10 in our DFT code relaxed it, after a search with a learned potential. That search was for the whole adsorbate and met this product on the way, so other products may lie lower, and the barrier to it wasn't calculated. In that functional it lies at -0.78 eV from the clean slab and the free adsorbate.", "series": ["Core levels of the products of the adsorption of the hydrides of Si, P, S and Cl on α-cristobalite SiO₂(101) with 4.9 NH₂ per nm², changing the element", "Core levels of the products of the adsorption of the hydrogen halides on α-cristobalite SiO₂(101) with 4.9 NH₂ per nm², changing the halogen", "Core levels of the products of the adsorption of HCl on α-cristobalite SiO₂(101), changing how the surface is ended"], "slab": "The slab was cut from the bulk crystal, with two sheets of tetrahedra. Its lowest layers are held at the bulk's places, and their cut bonds are capped with H. Its top was annealed with the learned potential PET-MAD-S 1.6, and r²SCAN+rVV10 then chose among several forms. Here its cell has 56 O, 32 Si, 25 H, 8 N and Cl in all, on 1.63 nm², which makes 0.61 of the added species per nm². Its top sheet keeps the crystal's tilts. In r²SCAN+rVV10 another pattern of tilts is lower, by 9 meV for each NH₂. The clean face is metastable, as a rearranged form of a slab of 120 atoms lies about 0.1 eV lower in r²SCAN+rVV10.", "definition": "A binding energy is the energy that takes one electron out of that atom's core shell, with the other electrons relaxed and the nuclei held, as in the main line of an X-ray photoelectron spectrum (XPS). It counts from the clean face's vacuum level, with the substrate's own lines held where they are on the clean face, as spectra are aligned in practice. A measured spectrum counts from the sample's Fermi level, and so lies several eV lower, so it's the distances between the lines here, the substrate's included, that compare with one. A shift is this line less the other, so that a positive one is a higher binding energy. Its initial-state part is the change in the depth of the shell's Kohn–Sham level without a hole, and its final-state part is the rest, which is negative where the hole is better screened. Satellites, multiplets and vibrations are left out.", "method": "Plane-wave PAW DFT in VASP 6.6.1, in r²SCAN, HSE06 and PBEsol, all on that one structure, with a cutoff of 450 eV, real-space projectors, Gaussian smearing of 0.05 eV, the Γ point, and the Coulomb kernel cut off across the vacuum. The PAW files are O, Si_GW, H, N_GW and Cl_GW. Each energy is the difference of two self-consistent total energies, with and without the hole (ΔSCF). The hole is spherical and has no spin, and the rest of the core is frozen. The runs have no spin. The electron leaves the slab. Our own classical correction turns the thin slab, with a hole in every cell, into a thick solid with one hole. It treats the hole as a charge in a layered dielectric (after Komsa and Pasquarello, Phys. Rev. Lett. 110, 095505, 2013), whose permittivity is the slab's own answer to a field in r²SCAN. With a hole the bands' fillings are held, with few or no empty bands, so VASP's warnings of too few bands and of their order are expected. The energy is minimised until a step gains under 3 meV, or for at most 16 steps (twice, if those still gain over 30), in PBEsol from the ground state's orbitals, and then in each other functional from the last one's. That aims at the state which grows out of the ground state, though where the hole pulls an empty level down, electrons can drift into it. Charges are Bader's, from critic2, and count the hole's own. They're only a rough guide to a shift, since a hole makes its atom's basin swell, and the border between two atoms of one element moves easily. So a species' gain of Bader electrons overstates what the hole draws from the slab, most of all where its atom is bonded to the surface. A bond here is a distance within about 0.4 Å of the sum of two covalent radii.", "scale": "The calculation gives only differences, so each functional is made to match one measured line of each element, which no shift depends on: Cl 2p3/2 at 207.39 eV in HCl gas (as given by Beach, 1985); N 1s at 405.52 eV in NH3 gas (as given by Jana and Herbert, 2023); O 1s at 539.9 eV in H2O gas (as given by Ozaki et al., 2016); Si 2p3/2 at 107.1 eV in SiH4 gas (our estimate from the 107.3 eV that Ozaki et al., 2016 give for Si 2p, which we take for the doublet's centre).", "known_errors": "Our lab check was on OH, water and small molecules on oxides, half of them on TiO₂. r²SCAN missed 14 measured shifts between two lines of one element in one sample by 0.30 eV on average, or 11% of their mean size (HSE06 by 0.31 eV and PBEsol by 0.29 eV), and by 1.1 at most, and had the right sign in 14 of the 14 of 0.2 eV or more. It missed 4 distances between lines of unlike elements by 0.34 eV on average, or 0.16% (HSE06 by 0.26 eV and PBEsol by 0.53 eV), and by 0.5 at most. That met our own marks. It had no case like this one, with such a species on this sort of substrate, so these values' errors may be larger. On the molecules by which we chose the PAW files, r²SCAN's shifts differed on average from those of all-electron PySCF, whose whole core relaxes, by 0.09 eV for Cl (3%; 7 molecules; 0.03 eV in the final-state part alone), 0.04 eV for N (1%; 8 molecules; 0.02 eV in the final-state part alone), 0.03 eV for O (2%; 8 molecules; 0.05 eV in the final-state part alone) and 0.18 eV for Si (7%; 6 molecules; 0.11 eV in the final-state part alone). In tests on a few insulators and semiconductors, a line moved by 0.03 eV on average and 0.16 at most with the holes twice as far apart, at the same coverage (21 holes, in PBEsol); by 0.03 eV on average and 0.10 at most with a thicker slab (9 holes, in PBEsol); by 0.01 eV on average and 0.08 at most with a finer k-mesh (15 holes, in PBEsol); by 0.03 eV on average and 0.13 at most with a cutoff of 600 eV and exact projectors (9 holes, in r²SCAN). Between our thin slabs of one compound, the distance of the substrate's own lines from each other varies by up to about 0.4 eV (0.7 in SrTiO₃). No shift of a surface species from a free molecule was checked against measurements, and such a one also has the error of the face's vacuum level. The lines are for this coverage, and include the field of the species in the other cells. In three PBEsol tests outside metals, a quarter of the coverage moved a line by 0.14 to 0.37 eV, or 14 to 27% of the species' change to the vacuum level. A line also depends on its structure: bonds 0.02 Å shorter moved one molecule's Hf 4f by 0.22 eV.", "substrate": {"about": "Its own lines are of a hole on one atom near the clean slab's middle, which is only 4 Å under its outermost atoms, moved by their initial-state shifts to the mean of that element's atoms there.", "binding_energy_eV": {"Si 2p3/2": {"r²SCAN": 107.02, "HSE06": 107.04, "PBEsol": 106.8}, "O 1s": {"r²SCAN": 536.35, "HSE06": 536.3, "PBEsol": 536.35}}, "electronic_permittivity_in_the_slab's_middle_in_r²SCAN": 2.2, "change_of_the_vacuum_level_from_the_clean_face's_in_r²SCAN_eV": 1.01}, "lines": [{"line": "Cl 2p3/2", "atom": "Cl1", "which_is": "Cl (which has no bond to the surface)", "atoms_like_it_with_itself": 1, "hydrogen_bonds": ["accepted from N, 2.37 Å from the H", "accepted from N, 1.83 Å from the H", "accepted from N, 2.25 Å from the H"], "height_over_the_clean_face's_outermost_heavy_atom_ang": 1.7, "binding_energy_eV": {"r²SCAN": 201.34, "HSE06": 201.28, "PBEsol": 201.46}, "shifts": [{"from": "free HCl's Cl bonded to H", "eV": {"r²SCAN": -6.05, "HSE06": -6.11, "PBEsol": -5.93}, "initial-state_part_in_r²SCAN_eV": -4.07, "final-state_part_in_r²SCAN_eV": -1.98}], "in_r²SCAN": {"bader_charge_without_and_with_the_hole_e": [-0.77, 0.05], "species'_gain_of_bader_electrons_with_the_hole": 0.18, "correction_for_the_hole's_images_already_included_eV": 2.21}}, {"line": "N 1s", "atom": "N2", "which_is": "surface N bonded to 3 H and Si", "atoms_like_it_with_itself": 1, "bond_lengths_ang": {"H": [1.02, 1.03, 1.1], "Si": [1.79]}, "hydrogen_bonds": ["donated to N, 2.21 Å from the H", "donated to Cl, 1.83 Å from the H"], "height_over_the_clean_face's_outermost_heavy_atom_ang": 0.0, "binding_energy_eV": {"r²SCAN": 405.14, "HSE06": 405.2, "PBEsol": 405.04}, "in_r²SCAN": {"bader_charge_without_and_with_the_hole_e": [-1.53, -1.42], "correction_for_the_hole's_images_already_included_eV": 2.07}}], "agreement_of_the_functionals": {"shifts_whose_sign_they_agree_on": 1, "shifts_whose_sign_they_disagree_on": 0, "their_mean_span": "0.18 eV, or 3% of the shifts' mean size"}, "clean_face's_top_atoms'_binding_energies_in_r²SCAN_eV": ["N bonded to 2 H and Si, 0.0 Å deep: 403.10", "N bonded to 2 H and Si, 0.4 Å deep: 403.08"], "structure": {"about": "In Å, with z along the outward normal. The atoms with lines are numbered, and the rest of the species and the slab's nearest atoms follow.", "cell_ang": [[12.857, 0.0, 0.0], [-2.052, 12.692, 0.0], [0.0, 0.0, 20.0]], "atoms": ["Cl1 0.00 0.00 0.00", "N2 -1.80 1.62 -1.64", "H -1.90 2.40 -1.00", "H -2.72 1.16 -1.68", "H -1.08 0.95 -1.14", "Si -1.40 2.22 -3.29", "H 1.50 -1.33 -1.03", "H -0.90 -1.53 -1.58", "O -2.71 3.08 -3.66", "O -0.11 3.15 -3.14", "O -1.21 0.96 -4.25", "N -4.90 1.11 -2.06", "N 2.13 -1.81 -1.68", "N -1.66 -2.01 -2.05", "H -5.16 2.08 -1.89", "H -2.26 -2.44 -1.36", "H -5.20 0.55 -1.27"]}, "run_times": ["the ground state of a slab in VASP, in PBEsol and then r²SCAN and then HSE06, with its answer to a field (122 atoms): 982 s on 16 vCPUs (AMD EPYC).", "a core hole of a slab in VASP, in PBEsol and then r²SCAN and then HSE06, 2 runs (122 atoms): 573 to 1,470 s each on 16 vCPUs (AMD EPYC)."]}